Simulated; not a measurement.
{"series": "Ti(CH3)2Cp2* + H* → Ti(CH3)Cp2* + CH4* (Cp is cyclopentadienyl, C5H5) on C54-TiSi₂(111)", "what_changes": "the layer that covers the face", "about": "These values are gathered from the members' own records, and the series may have further members that aren't given here. A pair of members is compared in the methods that have both. The methods disagree on it if two put it in opposite orders, each by more than any stated margin, and it's otherwise too close to tell if one is within that margin. Signs are counted likewise. A percentage is null where the mean size is within the margin. Agreement between methods doesn't show that they're right.", "quantities": [{"quantity": "the top above the reactants, in eV", "methods_and_checks": ["Plane-wave PAW DFT. rev-vdW-DF2 made the structures and vibrations, from starts that learned potentials proposed, and r²SCAN+rVV10, optB88-vdW and RPBE are single points on those structures. optB88-vdW is close kin to rev-vdW-DF2, so their agreement shows little. RPBE has no dispersion, so it binds large fragments too weakly, to the slab and to each other. A star marks what is adsorbed. Energies are electronic, with no zero-point energy unless they say so. PET-MAD ran with D3 dispersion. A covered cell keeps its whole layer, and no barrier to getting through that is counted. Against 15 barriers of small molecules on Ru, Rh, Ir and NiAl, derived from measurements (three are those of functionals that match molecular beams, one of them RPBE), the mean absolute error was 0.41 eV (46% of the mean size) in rev-vdW-DF2, 0.50 (55%) in r²SCAN+rVV10, 0.35 (39%) in optB88-vdW and 0.16 (18%) in RPBE. On average rev-vdW-DF2 put the 7 from the gas 0.56 eV (77%) too low, the 5 splittings on the surface 0.29 eV (31%) too low and the 3 recombinations 0.28 eV (22%) too high. In rev-vdW-DF2, 29 differences between them of over 0.2 eV (0.87 on average) were 58% off, and 86% had the right sign. So rev-vdW-DF2 missed our pass mark (0.2 eV and 25%, with differences under 50% off and 85% right in sign). RPBE met it. Trends between faces are barely tested. No measured case had a halogen, a precursor or a large ligand, or was on Mo or a silicide. That check is of clean faces. Among spectators only two values were checked, water's binding among O on Ru and CO's barrier to burning among O on Rh (with 0.44 of a layer, against the measured 0.5), and the mean absolute error was 0.18 eV (20% of the mean size) in rev-vdW-DF2, 0.33 (37%) in r²SCAN+rVV10, 0.18 (21%) in optB88-vdW and 0.27 (30%) in RPBE. These are too few for a pass."], "members": [{"member": "none", "rev-vdW-DF2": 0.95, "r²SCAN+rVV10": 0.97, "optB88-vdW": 1.04, "RPBE": 0.97}, {"member": "H*, 24 in the cell, or 13.2 a nm²", "note": "On the lowest proposed path DFT couldn't converge this step's saddle, so the barrier is only an estimate, which may be too high or too low. Its own record lists doubts. ", "rev-vdW-DF2": 1.06, "r²SCAN+rVV10": 1.08, "optB88-vdW": 1.19, "RPBE": 1.11}], "agreement": {"margin": 0.05, "all methods but RPBE": {"on_each_member's_sign": {"agree": 2, "disagree": 0}, "on_each_pair's_order": {"agree": 1, "disagree": 0}}, "all methods": {"on_each_member's_sign": {"agree": 2, "disagree": 0}, "on_each_pair's_order": {"agree": 1, "disagree": 0}}, "r²SCAN+rVV10 against rev-vdW-DF2": {"on_each_member's_sign": {"agree": 2, "disagree": 0}, "on_each_pair's_order": {"agree": 1, "disagree": 0}, "mean_difference": 0.02, "mean_absolute_difference_as_percent_of_the_mean_size": 2.0, "mean_absolute_difference_in_changes_between_members_as_percent_of_their_mean_size": 0.0}, "optB88-vdW against rev-vdW-DF2": {"on_each_member's_sign": {"agree": 2, "disagree": 0}, "on_each_pair's_order": {"agree": 1, "disagree": 0}, "mean_difference": 0.11, "mean_absolute_difference_as_percent_of_the_mean_size": 10.9, "mean_absolute_difference_in_changes_between_members_as_percent_of_their_mean_size": 36.4}, "RPBE against rev-vdW-DF2": {"on_each_member's_sign": {"agree": 2, "disagree": 0}, "on_each_pair's_order": {"agree": 1, "disagree": 0}, "mean_difference": 0.035, "mean_absolute_difference_as_percent_of_the_mean_size": 3.5, "mean_absolute_difference_in_changes_between_members_as_percent_of_their_mean_size": 27.3}}}]}